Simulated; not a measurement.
{"formula": "LaNbO4", "space_group": "I4_1/a", "property": "thermal expansion", "method": {"name": "the quasi-harmonic approximation to first order (Grüneisen's relation), by finite displacements in r²SCAN", "program": "The DFT code for the forces and stresses, with our own scripts for the phonons and their sums", "known_error": "In our test of r²SCAN on 31 insulators without moments, mostly simple and all bonded in three dimensions, which left out unsettled results, the mean coefficient near 300 K was typically 9% from the measured one, and nine in ten were within 20%."}, "notes": ["Wavevectors q are in the reciprocal axes of the conventional cell.", "The remaining notes are on the crystal's structure and ground state.", "In a wide-gap oxide of Ti, V, Nb, Ta, Mo or W, the gap in r²SCAN is typically 0 to 15% below the measured edge of absorption, by our tests."], "structure": {"origin_choice": 2, "cell": {"a": 5.406, "c": 11.625}, "sites": [["La", "4a", 0, 0.25, 0.125], ["Nb", "4b", 0, 0.25, 0.625], ["O", "16f", 0.1609, 0.0067, 0.7109]], "relaxed_in": "r²SCAN", "starting_structure": "a calculated one from the Materials Project"}, "values": {"mean_linear_expansion_at_300_K_1e-6_per_K": null}, "ground_state": {"method": "r²SCAN", "program": "dft", "energy_above_hull_meV_per_atom": 0, "magnetic_order": "none"}, "notes_on_the_results": {"notes": ["The expansion isn't settled, since its modes vary too much over the zone: a set of wavevectors and a finer one give mean linear coefficients of 6.8 and 5.7 × 10⁻⁶/K, and differ by up to 3.3 along an axis. The numbers that follow may be far off, and aren't counted as results. The phonons are frozen waves at 3 special wavevectors, in supercells of up to 24 atoms, with the crystal pulled and pushed by up to 0.8%. As a check, a set that samples the zone more coarsely (one special wavevector, in a supercell of 24 atoms) gives a mean coefficient of 6.8 × 10⁻⁶/K and a mean Grüneisen parameter of 1.04, both at 300 K. Along an axis the two sets' coefficients differ by up to 3.3 × 10⁻⁶/K. Both sets were chosen by the learned potential PET-OMat, which gives 12.4 × 10⁻⁶/K for the mean coefficient at 300 K, on a structure that the potential relaxed and DFT didn't.", "At 300 K the mean linear coefficient is 5.7 × 10⁻⁶/K: 3.5 across c and 10.1 along c. The mean coefficient is 4.7 at 200 K, 6.2 at 400 K, 6.5 at 500 K, 6.8 at 700 K, 6.9 at 1000 K and 7.0 at 1300 K, and averages 6.6 from 300 to 1000 K. The modes and the stiffness are kept as at 0 K, so above 300 K a real crystal's coefficient usually rises further than these do. At 100 K these wavevectors give 2.2, which may be far off, since they stand poorly for the lowest modes.", "At 300 K the coefficient is the mean Grüneisen parameter, 0.87, times the heat capacity, 2.28 J/(K cm³), over three times the bulk modulus, 115.6 GPa by Reuss's bound, all at the volume that zero-point motion gives at 0 K. The first two multiply to the thermal pressure coefficient, by which the pressure rises at fixed volume: 1.98 MPa/K. The full quasi-harmonic approximation, which lets the crystal soften as it swells and here, as a simplification, takes each frequency as a straight line in the strain, gives 5.9 × 10⁻⁶/K, and in insulators tends to overshoot.", "The lowest third of the modes, at 124 cm⁻¹ on average and with 44% of their kinetic energy on La, have a Grüneisen parameter of 0.66, and add 1.8 × 10⁻⁶/K to the mean coefficient. For the middle third (277 cm⁻¹, 84% on O) those are 1.15 and 2.8, and for the highest (611 cm⁻¹, 88% on O) 0.81 and 1.2. In the coarser set of wavevectors the parameters differ from these by up to 0.26, and the frequencies by up to 4%. Modes with a negative Grüneisen parameter cancel 16% of what the rest adds. In the coarser set that share is 0%.", "If the cell were held, the thermal pressure would grow by 1.82 across c and 2.16 along c, in MPa/K. The compliances that turn that into strain, at the volume of 0 K, are S₁₁ + S₁₂ = 4.06, S₁₃ = −1.79 and S₃₃ = 7.69 per TPa.", "Zero-point motion changes the static crystal's volume by +0.51%, and warming to 300 K by a further +0.28%, which makes 14.27 Å³ per atom. That takes the bulk modulus from the static crystal's 117.2 GPa to 114.7. The heat capacity at 300 K is 19.5 J/(K·mol of atoms) at constant volume, and 19.6 at constant pressure.", "The calculated modes' frequencies follow, in cm⁻¹ at the volume of 0 K, with each one's Grüneisen parameter under an even pressure in brackets. At the zone-boundary point q = (0, 0, 1), which stands for 25.0% of the zone: 2 × 62 (1.03), 2 × 85 (0.15), 2 × 95 (−1.04), 2 × 119 (−1.18), 2 × 147 (1.58), 2 × 171 (1.96), 2 × 181 (0.95), 2 × 222 (0.79), 2 × 242 (2.36), 2 × 311 (0.42), 2 × 350 (1.82), 2 × 367 (1.19), 2 × 381 (0.99), 2 × 435 (1.41), 2 × 638 (0.57), 2 × 667 (0.55), 2 × 748 (0.42), 2 × 805 (0.40). At q = (1/2, 0, 1/2), which stands for 50.0% of the zone: 43 (−5.74), 81 (−0.64), 97 (1.05), 112 (1.27), 113 (1.34), 131 (1.95), 142 (1.52), 143 (1.50), 154 (1.00), 157 (1.14), 166 (1.95), 176 (1.82), 181 (0.68), 197 (−0.66), 198 (0.53), 213 (0.31), 256 (1.96), 276 (1.35), 284 (1.48), 308 (1.31), 341 (1.54), 344 (1.42), 347 (1.15), 365 (1.32), 390 (1.27), 397 (0.88), 404 (1.27), 434 (1.33), 632 (0.50), 637 (0.49), 655 (0.53), 661 (0.40), 706 (0.53), 803 (0.36), 804 (0.43), 809 (0.43). At q = (1/2, 1/2, 0), which stands for 25.0% of the zone: 2 × 79 (0.05), 2 × 99 (0.71), 2 × 115 (1.31), 2 × 134 (1.46), 2 × 167 (0.57), 2 × 178 (1.41), 2 × 189 (1.14), 2 × 204 (0.86), 2 × 273 (1.90), 2 × 302 (1.51), 2 × 330 (1.54), 2 × 371 (1.01), 2 × 380 (1.26), 2 × 416 (1.05), 2 × 647 (0.49), 2 × 661 (0.44), 2 × 735 (0.48), 2 × 807 (0.38).", "In DFT the crystal has no imaginary mode at the wavevectors that were calculated for these numbers, near the volume that zero-point motion gives it. It is stable throughout the zone in the learned potential PET-OMat, on a structure that the potential relaxed and DFT didn't. But in the learned potential PET-MAD, which relaxes the structure in place of DFT, the crystal has an imaginary mode of 39i cm⁻¹ at rest or under a slight strain. None of the distortions that DFT tried, which a separate search in learned potentials chose and which were frozen in with nothing relaxed, lowers its energy by as much as 0.3 meV per atom. If it has a very soft mode after all, so few wavevectors miss what that adds. Left out are defects, melting and other changes of phase, and any anharmonicity beyond the modes' shift with strain.", "A separate calculation of its harmonic spectrum, by frozen waves, found no imaginary mode at its own wavevectors."]}, "run_times": {"this_property": ["The learned potential PET-MAD, relaxation, and quasi-harmonic phonons in supercells (12-atom unit cell): 88 s on 4 vCPUs (Intel Xeon).", "The learned potential PET-OMat, relaxation, and quasi-harmonic phonons in supercells (12-atom unit cell): 1.9 min on 4 vCPUs (Intel Xeon).", "The learned potential PET-MAD, search for soft phonons and shears in small supercells, with nothing relaxed (12-atom unit cell, 4 irreducible q-points): 36 s on 4 vCPUs (AMD EPYC).", "The learned potential PET-OMat, search for soft phonons and shears in small supercells, with nothing relaxed (12-atom unit cell, 4 irreducible q-points): 26 s on 4 vCPUs (AMD EPYC).", "r²SCAN single point, 6 runs: from 8 s (24 atoms, 128 k-points) to 19 s (24 atoms, 126 k-points) on 16 vCPUs (AMD EPYC), summing to 76 s.", "r²SCAN single point, 145 runs: from 7 s (12 atoms, 128 k-points) to 71 s (24 atoms, 36 k-points) on 4 vCPUs (AMD EPYC), summing to 77 min.", "Together these used 5.8 vCPU-hours."]}}